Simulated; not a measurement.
{"formula": "La3Mo2O10", "space_group": "P1", "property": "dielectric response", "method": {"name": "r²SCAN+U (U = 2.7 eV on Mo) finite displacements for the vibrations and the Born charges, by forces and Berry phases, and HSE06 perturbation theory for the electronic permittivity, at 0 K, in its magnetic order", "program": "dft", "known_error": "In our tests of this method on magnetic insulators in which HSE06 gave a value, most of them with a U, the electronic permittivity was typically 5% from the measured one (12 crystals, whose mean errors reached 10%), and the static one typically 7% (15, many measured at room temperature, whose mean errors reached 21%), but no tested crystal had a moment on a 4d or 5d metal."}, "notes": ["Perturbation theory here doesn't take r²SCAN with spin, so the electronic permittivity is HSE06's, on the same structure.", "The indices and the reflectance, at normal incidence, hold well below the gap and above the vibrations, and the polarisability is by Clausius and Mossotti's relation. A single permittivity is a mean over directions, and the single index and the reflectance follow from the mean electronic permittivity. The principal indices are listed lowest first, and the birefringence is their spread.", "Tensors have x along a and y in the plane of a and b, and a Born tensor is that of the atom at its site's listed position, with a row for each direction of the field. An element's sites are numbered in the structure's order.", "The listed frequencies are harmonic, at Γ and transverse, with each degenerate set given once. Stability away from Γ wasn't calculated.", "The static permittivity is for a cell that keeps its shape, so it leaves out any part from a piezoelectric strain.", "The remaining notes are on the crystal's structure and ground state.", "The gap in r²SCAN+U may be too narrow, but a U on Mo or W can also open a gap in a crystal that is really a metal.", "r²SCAN+U can choose the wrong magnetic order, or give one to a crystal that really has none.", "A U can give moments to a compound with one d electron that really has none, as it does the metal SrVO₃, and VO₂, whose ions really pair."], "caution": "Some of these results are doubtful; see the notes after them.", "structure": {"cell": {"a": 5.535, "b": 6.473, "c": 7.043, "alpha": 83.47, "beta": 67.57, "gamma": 67.51}, "sites": [["La", "1a", 0, 0, 0], ["La", "1a", 0.241, 0.4242, 0.2129], ["La", "1a", 0.6198, 0.2162, 0.5927], ["Mo", "1a", 0.439, 0.853, 0.3789], ["Mo", "1a", 0.8017, 0.568, 0.8275], ["O", "1a", 0.106, 0.378, 0.8888], ["O", "1a", 0.1173, 0.0573, 0.3198], ["O", "1a", 0.3616, 0.951, 0.6387], ["O", "1a", 0.3872, 0.5741, 0.4346], ["O", "1a", 0.4366, 0.7033, 0.011], ["O", "1a", 0.5784, 0.1289, 0.2955], ["O", "1a", 0.6661, 0.2959, 0.901], ["O", "1a", 0.8083, 0.7141, 0.1943], ["O", "1a", 0.8521, 0.4982, 0.5742], ["O", "1a", 0.8555, 0.8284, 0.7761]], "relaxed_in": "r²SCAN+U (U = 2.7 eV on Mo)", "starting_structure": "a calculated one from the Alexandria database"}, "values": {"static_permittivity": 23.8, "electronic_permittivity": 4.4, "ionic_permittivity": 19.3, "refractive_index": 2.1, "principal_refractive_indices": [2.053, 2.081, 2.161], "birefringence": 0.109, "reflectance_below_the_gap": 0.126, "electronic_polarisability_Å3_per_formula_unit": 27.3, "static_permittivity_tensor": [[22.1, 4.3, 3.8], [4.3, 27.4, 2.2], [3.8, 2.2, 21.8]], "electronic_permittivity_tensor": [[4.29, 0.1, -0.03], [0.1, 4.62, 0.11], [-0.03, 0.11, 4.31]], "born_charges_e": [{"site": "La1", "mean": 4.55, "tensor": [[4.27, -0.45, 0.34], [-0.58, 4.53, 0.06], [-0.79, -0.18, 4.86]]}, {"site": "La2", "mean": 4.45, "tensor": [[4.5, -0.49, 0.42], [-0.5, 4.38, -0.09], [-0.65, -0.11, 4.46]]}, {"site": "La3", "mean": 4.5, "tensor": [[4.67, 0.66, 0.04], [-0.02, 4.6, 0.38], [1.3, 0.47, 4.23]]}, {"site": "Mo1", "mean": 5.58, "tensor": [[5.35, 0.38, -0.36], [0.78, 5.97, 0.21], [0, 0.13, 5.43]]}, {"site": "Mo2", "mean": 5.71, "tensor": [[5.12, 0.56, -0.66], [0.78, 6.61, 0.21], [-0.2, 0.3, 5.4]]}, {"site": "O1", "mean": -2.27, "tensor": [[-2.86, 1.05, -0.33], [0.96, -2.4, 0.31], [-0.27, 0.11, -1.56]]}, {"site": "O2", "mean": -2.55, "tensor": [[-3.23, 1.01, -0.3], [0.95, -2.51, 0.16], [-0.37, 0.27, -1.91]]}, {"site": "O3", "mean": -2.41, "tensor": [[-1.85, -0.64, -0.35], [-0.64, -1.61, -0.58], [-0.49, -0.63, -3.77]]}, {"site": "O4", "mean": -2.61, "tensor": [[-2.21, -1.36, -0.09], [-1.06, -3.92, 0.4], [-0.23, 0.54, -1.69]]}, {"site": "O5", "mean": -2.43, "tensor": [[-2.58, 0.79, 1.0], [0.79, -2.19, -0.64], [1.27, -0.52, -2.52]]}, {"site": "O6", "mean": -2.78, "tensor": [[-2.51, -0.17, -0.15], [-0.08, -3.14, 0.02], [0.06, 0.01, -2.7]]}, {"site": "O7", "mean": -2.73, "tensor": [[-2.41, -0.38, -0.14], [-0.23, -3.2, 0.19], [-0.02, 0.14, -2.57]]}, {"site": "O8", "mean": -2.62, "tensor": [[-2.98, 0.86, 0.9], [0.62, -2.15, -0.43], [1.14, -0.42, -2.74]]}, {"site": "O9", "mean": -2.07, "tensor": [[-1.42, -0.36, -0.3], [-0.56, -1.3, -0.46], [-0.63, -0.56, -3.48]]}, {"site": "O10", "mean": -2.33, "tensor": [[-1.88, -1.45, -0.03], [-1.19, -3.68, 0.26], [-0.12, 0.47, -1.44]]}], "infrared_active_frequencies_cm-1": [87, 94, 107, 114, 117, 129, 134, 146, 152, 169, 175, 180, 197, 203, 219, 227, 233, 249, 273, 277, 287, 300, 306, 316, 341, 348, 363, 385, 413, 435, 452, 482, 510, 514, 538, 560, 649, 662, 690, 748, 760, 838], "permittivity_that_each_adds": [1.09, 1.28, 0.41, 0.13, 1.17, 0.93, 1.15, 1.16, 4.29, 0.02, 0.86, 0.05, 0.17, 0.43, 0.39, 0.2, 0.18, 0.04, 0.32, 0.42, 0.08, 0.56, 0.36, 0.62, 0.3, 0.36, 0.04, 0.15, 0.43, 0.01, 0.06, 0.07, 0.38, 0.05, 0.16, 0.3, 0.28, 0.07, 0.13, 0.18, 0.05, 0.02], "other_optical_frequencies_cm-1": [], "highest_polar_longitudinal_frequency_cm-1": 856}, "ground_state": {"method": "r²SCAN+U", "program": "dft", "energy_above_hull_meV_per_atom": 47, "magnetic_order": "ferromagnetic", "kind_of_order_is_decided_in_this_method": false}, "notes_on_the_results": {"notes": ["Of the 19.3 that the ions add to the mean permittivity, 4.29 comes from the vibration at 152 cm⁻¹ (kinetic energy 49% O, 36% La and 15% Mo). The lowest vibration that adds 0.1 or more is at 87 cm⁻¹ (90% La), and adds 1.09. The polar vibrations' mean frequency, weighted by what each adds and taken over inverse squares, is 148 cm⁻¹.", "The lowest optical vibration's kinetic energy is 90% La, and the highest one's 97% O.", "Where the gap without exact exchange is narrow or closed, as it is here, HSE06's electronic permittivity can be far off.", "For comparison, the crystal was relaxed again and calculated wholly in PBEsol, with a U of 4.38 eV on Mo. Its volume there is 3.5% smaller. Its gap on the k-mesh is then 1.13 eV. That gives a mean electronic permittivity of 5.36 and a static one of 26.8, with the lowest vibration at 84 cm⁻¹. That relaxation, and any run in PBEsol with phonons or Berry phases, count in this record's times, but not in its values.", "The remaining notes are on the crystal's structure and ground state.", "Learned potentials relaxed some other structures of this formula and put them higher, and DFT didn't calculate them, so one may still be lower.", "The magnetic order is undecided, since the lowest states are too close to rank with confidence.", "The gap depends on the order: in r²SCAN+U and on the same k-points, another state, with opposed spins and no net moment, has a gap that is 0.07 eV wider."]}, "run_times": {"this_property": ["r²SCAN+U finite-difference Γ-point phonons with their ground state (15 atoms, 120 k-points, spin-polarised): 48 min on 16 vCPUs (AMD EPYC).", "r²SCAN+U single point with Berry-phase polarisation, 91 runs (15 atoms, 252 k-points, spin-polarised): 1.9 to 5.3 min each on 16 vCPUs, summing to 4.4 h.", "HSE06 single point (15 atoms, 48 k-points, spin-polarised): 6.4 min on 16 vCPUs (AMD EPYC).", "HSE06 DFPT permittivity and Born charges with their ground state (15 atoms, 48 k-points, 144-point k-mesh for the field's response in a reduced basis, 12-point k-mesh for the exact exchange in that response, spin-polarised): 70 min on 32 vCPUs (AMD EPYC).", "PBEsol+U single point, 4 runs (15 atoms, spin-polarised): from 18 s (36 k-points, light settings) to 32 s (48 k-points) on 4 vCPUs (AMD EPYC), summing to 1.7 min.", "PBEsol+U single point (15 atoms, 210 k-points, spin-polarised): 34 s on 16 vCPUs (AMD EPYC).", "PBEsol+U search for the lowest filling of the orbitals, 2 runs (15 atoms, 12 k-points, spin-polarised, light settings): 13 to 84 s each on 4 vCPUs (AMD EPYC).", "PBEsol+U relaxation (15 atoms, 48 k-points, spin-polarised, 12 steps): 43 s on 16 vCPUs (AMD EPYC).", "PBEsol+U single point with band energies, 3 runs (15 atoms, 210 k-points, spin-polarised): from 31 s (bands at 15 k-points) to 50 s (bands at 192 k-points) on 16 vCPUs (AMD EPYC), summing to 2.1 min.", "PBEsol+U DFPT Γ-point phonons, permittivity and Born charges with their ground state (15 atoms, 120 k-points, 288-point k-mesh for the field's response in a reduced basis, spin-polarised): 65 min on 16 vCPUs (AMD EPYC).", "Together these used 140 vCPU-hours."]}}